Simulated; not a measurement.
{"formula": "SrThP2S8", "space_group": "P4_2/mbc", "property": "band gap under pressure", "method": {"name": "r²SCAN+rVV10, from cells of slightly less and more volume with the shape and atoms relaxed, at 0 K", "program": "dft", "known_error": "In our tests of r²SCAN on nine mostly stiff crystals without moments, the gap's dE/d ln V was on average 1.0 eV from the measured one and its dE/dP 7 meV per GPa, though a soft crystal's error per GPa can be many times that."}, "notes": ["The slopes leave out spin–orbit coupling, which can change them.", "The remaining notes are on the crystal's structure and ground state.", "The gap in r²SCAN+rVV10 is typically 20 to 30% too narrow, by our tests."], "caution": "Some of these results are doubtful; see the notes after them.", "structure": {"cell": {"a": 11.064, "c": 9.702}, "sites": [["Sr", "4d", 0, 0.5, 0.25], ["Th", "4b", 0, 0, 0.25], ["P", "8h", 0.0353, 0.2414, 0], ["S", "8h", 0.136, 0.0833, 0], ["S", "8h", 0.1369, 0.3911, 0], ["S", "16i", 0.0712, 0.7638, 0.1725]], "relaxed_in": "r²SCAN+rVV10", "starting_structure": "a calculated one from the Materials Project"}, "values": {"gap_slope_with_pressure_meV_per_GPa": 14.0, "gap_slope_with_log_volume_eV": -0.47, "least_direct_gap_slope_with_log_volume_eV": -0.61, "hydrostatic_bulk_modulus_GPa": 33.5}, "ground_state": {"method": "r²SCAN+rVV10", "program": "dft", "energy_above_hull_meV_per_atom": 0, "band_gap_eV": 2.66, "band_gap_with_spin_orbit_eV": 2.65, "magnetic_order": "none"}, "notes_on_the_results": {"notes": ["With 2% less and more volume (steps of 0.02 in ln V), and the shape and atoms relaxed, the pressure changes by +0.71 and −0.63 GPa, which is a bulk modulus of 33.5 GPa. Each 1% of volume changes a by 0.42% and c by 0.16%.", "The r²SCAN+rVV10 gap changes by +8 meV when squeezed and by −11 meV when stretched, so dE/d ln V is −0.47 eV and dE/dP is 14.0 meV per GPa.", "The least direct gap changes by +13 meV when squeezed and by −11 meV when stretched, so its dE/d ln V is −0.61 eV and its dE/dP is 18.1 meV per GPa.", "A slope of under 1 eV in the volume is within the method's error, so even its sign is unsure."]}, "run_times": {"this_property": ["r²SCAN+rVV10 relaxation in a fixed cell, 5 runs (48 atoms, 36 k-points): from 36 s (4 steps) to 64 s (3 steps) on 16 vCPUs (Intel Xeon), summing to 4.1 min.", "r²SCAN+rVV10 single point with band energies, 3 runs (48 atoms, bands at 40 k-points): from 27 s (3×3×3 k-mesh) to 45 s (8 k-points) on 16 vCPUs, summing to 1.8 min.", "Together these used 94 vCPU-minutes."]}}